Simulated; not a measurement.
{"formula": "K3Ta2AsSe11", "space_group": "Cc", "property": "the band gap in LAK, TASK, mTASK or HLE17, semilocal stand-ins for a hybrid", "method": {"name": "a meta-GGA made for gaps, starting from the crystal as relaxed in r²SCAN+rVV10", "program": "VASP 6.6.1", "settings": {"functional": "TASK"}, "run_in": "TASK", "in_general": "Each meta-GGA is self-consistent on the ground state's structure and magnetic order, without spin–orbit coupling. Against measured gaps, our mean signed errors for s–p semiconductors and for insulators over 4.5 eV were: TASK +0.1 and −0.5 eV, mTASK +0.4 and +0.5, LAK −0.2 and −2.4, HLE17 −0.3 and −1.7, and r²SCAN −0.6 and −2.5. All were low for oxides with empty d shells, and TASK averaged −0.7 in oxides and fluorides. VASP gives the levels, and our own scripts find the band edges. Any check in GPAW calls Libxc through a wrapper of our own for LAK and HLE17, and makes some of its PAW files afresh."}, "structure": {"cell": {"a": 14.902, "b": 12.882, "c": 9.946, "beta": 100.61}, "sites": [["K", "4a", 0, 0.0674, 0], ["K", "4a", 0.1174, 0.417, 0.7547], ["K", "4a", 0.2431, 0.0751, 0.6626], ["Ta", "4a", 0.1988, 0.2286, 0.2728], ["Ta", "4a", 0.3832, 0.2921, 0.0878], ["As", "4a", 0.4604, 0.1495, 0.8173], ["Se", "4a", 0.0372, 0.1703, 0.6742], ["Se", "4a", 0.087, 0.3117, 0.0724], ["Se", "4a", 0.1174, 0.3497, 0.4268], ["Se", "4a", 0.1271, 0.076, 0.3299], ["Se", "4a", 0.2031, 0.2019, 0.0127], ["Se", "4a", 0.2986, 0.4656, 0.0264], ["Se", "4a", 0.3078, 0.4062, 0.2521], ["Se", "4a", 0.332, 0.248, 0.4838], ["Se", "4a", 0.3683, 0.1554, 0.2945], ["Se", "4a", 0.3915, 0.3159, 0.8284], ["Se", "4a", 0.395, 0.0922, 0.0123]], "relaxed_in": "r²SCAN+rVV10", "starting_structure": "a measured one from the Crystallography Open Database"}, "values": {"band_gap_in_TASK_in_eV": 1.8, "excess_of_the_least_direct_gap_over_the_band_gap_in_TASK_in_eV": 0.04}, "notes_on_the_results": {"notes": ["Band gap in TASK, by VASP, on the structure that r²SCAN+rVV10 gave: 1.80 eV, indirect, from a point near k = (0.4, 0, 0.38) to a point near k = (0.82, 0, −0.58). At their nearest, the two edges' k-points lie 0.19 Å⁻¹ apart. The least direct gap is 1.84 eV, at a point near k = (0.65, 0.06, 0.4). Here k is in the reciprocal axes of the conventional cell.", "Band gap in r²SCAN+rVV10 itself, by our DFT code in the ground state: 1.45 eV, indirect, from a point near k = (0, 0.65, 0) to a point near k = (0.85, 0, −0.58)."]}, "run_times": {"this_calculation": ["VASP, TASK ground state and band-edge search (34 atoms, 12 k-points): 51 min on 16 vCPUs (Intel Xeon)."]}}